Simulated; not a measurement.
{"material": "amorphous SiO₂/largely crystalline HfO₂ with an oxide layer of 50% Li and 50% Sc", "family": "dipole layers between amorphous silica and largely crystalline hafnia", "design": {"dopant": "Sc", "codopant": "Li", "share": 50}, "added_cations_1e14_per_cm2": {"Li": 3.63, "Sc": 3.63}, "method": "Learned potentials made this structure. NEP89 quenched the two films, and PET-MAD relaxed them, and then, with every mass set to 25 u, melted the middle of the stack at 5000 K, held it at 3200 K for 4.5 ps, cooled it to 1400 K in 9 ps and then to 100 K, and relaxed it. r²SCAN at 500 eV (PAW, Γ point, dipole correction) then relaxed it for up to 12 steps, towards 0.12 eV/Å. Atoms tagged 0 stayed where the potentials put them, and those tagged 2 moved as one body. The undoped stacks' and crystalline oxides' values were calculated beforehand in the DFT code, with the same PAW files. A threshold shift is the vacuum step of a blank, which is the same stack with a layer of HfO₂, less this stack's.", "check_against_measurements": "This method missed its check: for six elements, differences between mean shifts were 0.32 V off, where 0.25 was allowed and predicting no change gives 0.44. That supports a large change's direction, and not its size. The other quantities are unchecked. No measured shift was compared for Li. Measured with Sc alone, in other stacks: −0.05 V for a whole film of its oxide, with fixed charge taken out (Adachi et al., ECS Transactions 11(4), 157, 2007).", "limits": "There is no silicon channel, gate metal or fixed charge, and the layer was put at the interface by hand. The potentials have no explicit long-range electrostatics. PET-MAD's energies favour large dipoles more than r²SCAN's do, so it probably exaggerates differences between layers. The slab's free faces can set its gap. The melt's height is fixed by an assumed volume for each oxide, which the added thickness mostly repeats.", "note": "This is one small glass. Its step scatters from glass to glass by 0.6 to 1.2 V, depending on the layer, so only the mean of many is a prediction. A state's shares are as the DFT code divides it among the atoms, and another division would give other shares.", "zero_of_the_shifts": "The blank only adds HfO₂ to HfO₂, which should shift nothing, yet its vacuum step lies 0.26 ± 0.05 V from that of the stack with no layer, for an unknown cause. So the zero of these shifts is unsure by about that much, and those from the blank were mostly more negative than the measured ones.", "threshold_shift_of_all_cells_V": {"mean": -0.654, "standard_error": 0.082, "cells": 128, "mean_from_the_stack_with_no_layer": -0.389}, "r2SCAN": {"vacuum_step_hafnia_less_silica_eV": 0.254, "slab_gap_eV": 3.503, "highest_filled_state_shares": {"O": 0.93, "Si": 0.0, "Hf": 0.06, "Li": 0.01, "Sc": 0.0}, "lowest_empty_state_shares": {"O": 0.65, "Si": 0.3, "Hf": 0.0, "Li": 0.05, "Sc": 0.0}, "threshold_shift_V": -2.257, "largest_force_left_eV_per_angstrom": 0.113, "dopants": {"Li": {"effective_coordination_number": 2.9, "oxygen_bond_angstrom": 1.971, "share_of_its_oxygens_on_Si": 0.77, "share_of_its_oxygens_on_Hf": 0.31}, "Sc": {"effective_coordination_number": 5.04, "oxygen_bond_angstrom": 2.082, "share_of_its_oxygens_on_Si": 0.37, "share_of_its_oxygens_on_Hf": 0.68}}, "Si_O_Si_bridges": 42, "oxygens_on_one_Si": 12, "O_O_bonds": 0}, "structure_from_the_learned_potentials": {"cell_angstrom": [10.5, 10.5, 29.0], "elements": "O O Si O Si Si Si O O O O Si O O O O O O O Si O Si O Si O Si Si O O Si O Si O O O O O Si O O Si O Si Si O O Si O O O O Si Si O O O Si O Si O O O O O O O O Si O Si Si O Hf O O Hf O Hf O O Hf O Hf O O O O O Hf Hf O O Hf O O O O Hf O O Hf O O O O O O O Hf Hf O O O O Hf O Hf O Hf Hf O O Hf Hf Hf O O Hf O O Hf O Hf O O O O Hf O Hf O O O O O O O Li O O O O O Li Sc Li Sc Sc Sc Li", "tags": "0111000110110110100101010110110110111100010001011111101100011000100111012211111112222121122112112121121111221221212222211222112122222111221121211111111111111111", "positions_angstrom": [[1.367, 3.552, 9.399], [1.831, 2.684, 11.888], [6.991, 4.675, 9.914], [4.657, 0.025, 15.483], [2.68, 0.043, 7.604], [1.785, 3.06, 7.903], [7.221, 2.867, 6.288], [8.922, 8.083, 14.268], [7.944, 0.862, 11.225], [1.906, 1.447, 7.836], [3.878, 9.272, 13.18], [3.159, 8.046, 12.428], [5.672, 4.278, 8.991], [10.361, 9.335, 17.991], [6.373, 3.66, 13.852], [3.459, 10.0, 8.95], [3.977, 4.922, 15.212], [0.466, 3.497, 6.978], [2.461, 7.602, 8.93], [3.4, 3.669, 16.174], [6.526, 1.433, 5.887], [4.454, 6.287, 14.474], [8.234, 2.994, 7.64], [6.894, 10.187, 10.91], [9.153, 5.465, 6.91], [6.738, 4.964, 12.977], [9.584, 0.841, 14.617], [6.089, 9.77, 7.121], [8.489, 0.106, 13.678], [8.586, 9.097, 13.066], [8.081, 5.749, 9.229], [9.572, 4.402, 12.891], [1.429, 0.154, 11.794], [5.876, 3.805, 6.501], [8.872, 2.069, 15.412], [8.847, 2.936, 12.63], [6.344, 5.209, 11.338], [1.648, 1.375, 12.843], [10.291, 7.312, 8.223], [7.688, 7.738, 7.698], [4.943, 3.433, 7.812], [0.372, 1.487, 13.818], [8.811, 6.591, 8.031], [9.366, 3.856, 6.758], [3.839, 0.305, 6.456], [4.012, 7.999, 11.021], [5.399, 0.698, 6.853], [2.238, 9.516, 15.13], [0.014, 4.568, 11.528], [8.298, 5.414, 12.924], [3.365, 6.708, 13.313], [0.721, 3.272, 10.842], [8.615, 2.286, 11.166], [5.242, 8.067, 8.911], [7.727, 3.306, 10.286], [10.098, 2.141, 10.522], [3.756, 8.474, 9.482], [8.5, 3.417, 5.368], [6.584, 8.789, 8.288], [5.392, 0.096, 10.998], [10.401, 4.504, 14.222], [1.533, 9.385, 7.308], [3.312, 3.668, 7.601], [7.314, 9.8, 9.337], [10.196, 10.239, 15.6], [0.505, 9.265, 9.7], [5.182, 1.82, 8.043], [0.683, 9.298, 11.328], [8.361, 4.525, 16.325], [3.469, 10.25, 14.43], [1.046, 8.33, 8.486], [1.634, 8.123, 11.922], [8.374, 9.742, 22.097], [4.876, 0.678, 23.624], [6.881, 1.553, 17.388], [3.168, 8.253, 19.566], [1.237, 7.005, 19.583], [4.897, 5.575, 18.461], [8.337, 9.546, 19.797], [4.631, 7.436, 15.574], [10.158, 2.816, 19.443], [10.122, 5.61, 21.816], [1.37, 4.491, 22.101], [3.124, 0.354, 21.813], [3.122, 5.602, 21.806], [8.168, 8.93, 16.866], [10.124, 0.359, 21.805], [1.868, 3.375, 15.852], [9.881, 8.332, 16.096], [6.624, 7.078, 23.198], [1.372, 0.676, 23.626], [8.239, 7.0, 19.718], [4.824, 0.663, 17.449], [1.37, 3.118, 23.575], [3.161, 9.456, 17.884], [10.379, 4.209, 17.894], [4.869, 3.12, 23.579], [8.215, 5.486, 18.182], [3.122, 3.076, 21.619], [8.394, 4.247, 19.819], [6.641, 2.771, 19.468], [8.371, 5.93, 23.632], [4.793, 9.425, 20.082], [3.337, 4.238, 17.758], [9.814, 6.734, 17.795], [1.518, 4.292, 19.835], [10.123, 8.333, 21.618], [6.623, 8.331, 21.615], [6.507, 8.262, 19.465], [10.124, 7.08, 23.204], [4.873, 5.928, 23.62], [3.222, 6.743, 18.014], [10.124, 3.083, 21.618], [10.127, 1.421, 17.912], [3.124, 7.075, 23.194], [3.123, 8.327, 21.61], [10.125, 1.826, 23.199], [6.625, 0.359, 21.808], [6.624, 1.824, 23.203], [3.069, 2.83, 19.456], [6.111, 9.647, 17.996], [8.374, 0.676, 23.625], [1.373, 9.741, 22.097], [3.124, 1.825, 23.203], [9.974, 8.063, 19.519], [4.816, 4.229, 19.98], [8.373, 8.372, 23.571], [1.278, 5.773, 18.059], [4.872, 8.37, 23.568], [8.375, 3.118, 23.573], [4.873, 4.487, 22.1], [6.624, 5.606, 21.809], [8.374, 4.493, 22.103], [2.952, 1.515, 17.849], [6.428, 4.147, 17.948], [6.519, 6.725, 17.867], [1.376, 8.37, 23.57], [4.875, 9.741, 22.097], [4.95, 1.733, 19.317], [8.438, 0.158, 18.028], [1.375, 5.929, 23.627], [1.471, 9.503, 20.006], [6.618, 3.08, 21.622], [1.206, 7.079, 16.353], [9.752, 9.078, 11.951], [4.908, 6.965, 19.865], [7.245, 8.953, 12.052], [4.464, 0.988, 9.863], [1.359, 1.744, 19.821], [8.32, 1.691, 19.603], [3.044, 1.192, 13.685], [5.857, 6.206, 13.607], [4.685, 2.643, 16.062], [4.805, 2.444, 14.081], [1.39, 0.283, 18.381], [5.962, 7.456, 11.927], [10.295, 3.53, 15.892], [2.902, 8.121, 16.374], [7.023, 3.136, 15.973], [6.377, 8.298, 16.473]]}, "structure_after_r2SCAN": {"cell_angstrom": [10.5, 10.5, 29.0], "elements": "O O Si O Si Si Si O O O O Si O O O O O O O Si O Si O Si O Si Si O O Si O Si O O O O O Si O O Si O Si Si O O Si O O O O Si Si O O O Si O Si O O O O O O O O Si O Si Si O Hf O O Hf O Hf O O Hf O Hf O O O O O Hf Hf O O Hf O O O O Hf O O Hf O O O O O O O Hf Hf O O O O Hf O Hf O Hf Hf O O Hf Hf Hf O O Hf O O Hf O Hf O O O O Hf O Hf O O O O O O O Li O O O O O Li Sc Li Sc Sc Sc Li", "tags": "0111000110110110100101010110110110111100010001011111101100011000100111012211111112222121122112112121121111221221212222211222112122222111221121211111111111111111", "positions_angstrom": [[1.367, 3.552, 9.399], [1.762, 2.931, 11.873], [6.942, 4.753, 9.919], [4.572, 0.304, 15.383], [2.68, 0.043, 7.604], [1.785, 3.06, 7.903], [7.221, 2.867, 6.288], [8.875, 8.298, 14.195], [7.88, 0.978, 11.171], [1.906, 1.447, 7.836], [3.945, 9.495, 13.06], [3.131, 8.256, 12.424], [5.672, 4.278, 8.991], [10.152, 9.744, 17.892], [6.235, 3.875, 13.794], [3.459, 10.0, 8.95], [3.894, 5.184, 15.18], [0.466, 3.497, 6.978], [2.461, 7.602, 8.93], [3.23, 3.946, 16.099], [6.526, 1.433, 5.887], [4.382, 6.536, 14.456], [8.234, 2.994, 7.64], [6.864, 10.28, 10.859], [9.153, 5.465, 6.91], [6.62, 5.167, 12.918], [9.496, 1.108, 14.518], [6.089, 9.77, 7.121], [8.362, 0.324, 13.658], [8.542, 9.334, 13.027], [8.081, 5.749, 9.229], [9.461, 4.591, 12.814], [1.482, 0.381, 11.614], [5.876, 3.805, 6.501], [8.78, 2.346, 15.284], [8.74, 3.112, 12.599], [6.24, 5.349, 11.279], [1.601, 1.568, 12.736], [10.291, 7.312, 8.223], [7.688, 7.738, 7.698], [4.943, 3.433, 7.812], [0.268, 1.639, 13.613], [8.811, 6.591, 8.031], [9.366, 3.856, 6.758], [3.839, 0.305, 6.456], [3.982, 8.056, 11.026], [5.399, 0.698, 6.853], [2.171, 9.726, 14.84], [-0.122, 4.732, 11.419], [8.182, 5.601, 12.841], [3.258, 6.943, 13.341], [0.636, 3.427, 10.818], [8.548, 2.4, 11.165], [5.242, 8.067, 8.911], [7.647, 3.38, 10.277], [10.034, 2.267, 10.529], [3.756, 8.474, 9.482], [8.5, 3.417, 5.368], [6.584, 8.789, 8.288], [5.352, 0.137, 10.887], [10.303, 4.714, 14.124], [1.533, 9.385, 7.308], [3.312, 3.668, 7.601], [7.314, 9.8, 9.337], [10.198, 10.552, 15.494], [0.505, 9.265, 9.7], [5.182, 1.82, 8.043], [0.68, 9.506, 11.299], [8.228, 4.837, 16.224], [3.454, 10.48, 14.282], [1.046, 8.33, 8.486], [1.605, 8.352, 11.948], [8.162, 10.246, 21.94], [4.664, 1.181, 23.467], [6.698, 1.954, 17.277], [2.956, 8.719, 19.419], [1.02, 7.486, 19.476], [4.69, 6.015, 18.295], [8.126, 9.99, 19.66], [4.546, 7.699, 15.54], [9.919, 3.238, 19.308], [9.91, 6.114, 21.659], [1.158, 4.995, 21.944], [2.912, 0.858, 21.656], [2.91, 6.105, 21.649], [8.007, 9.379, 16.673], [9.912, 0.863, 21.648], [1.737, 3.597, 15.698], [9.754, 8.683, 16.023], [6.412, 7.581, 23.041], [1.16, 1.18, 23.468], [8.019, 7.431, 19.583], [4.603, 1.048, 17.366], [1.157, 3.622, 23.418], [2.962, 9.852, 17.681], [10.258, 4.592, 17.768], [4.657, 3.623, 23.422], [7.984, 5.918, 18.019], [2.91, 3.579, 21.462], [8.176, 4.706, 19.651], [6.44, 3.225, 19.335], [8.159, 6.434, 23.474], [4.564, 9.917, 19.903], [3.136, 4.606, 17.634], [9.614, 7.132, 17.681], [1.353, 4.795, 19.713], [9.91, 8.837, 21.461], [6.411, 8.835, 21.458], [6.3, 8.693, 19.335], [9.912, 7.584, 23.046], [4.661, 6.432, 23.463], [2.995, 7.137, 17.908], [9.912, 3.587, 21.46], [9.9, 1.856, 17.749], [2.912, 7.578, 23.037], [2.911, 8.831, 21.453], [9.913, 2.33, 23.042], [6.413, 0.862, 21.65], [6.412, 2.328, 23.046], [2.864, 3.267, 19.338], [5.964, 10.063, 17.867], [8.162, 1.18, 23.468], [1.161, 10.245, 21.94], [2.912, 2.328, 23.046], [9.739, 8.491, 19.408], [4.627, 4.7, 19.823], [8.161, 8.875, 23.414], [1.076, 6.193, 18.012], [4.66, 8.873, 23.411], [8.163, 3.622, 23.416], [4.661, 4.99, 21.943], [6.412, 6.11, 21.652], [8.162, 4.997, 21.946], [2.751, 1.912, 17.752], [6.22, 4.567, 17.768], [6.332, 7.154, 17.722], [1.163, 8.874, 23.412], [4.662, 10.244, 21.94], [4.753, 2.192, 19.177], [8.209, 0.559, 17.878], [1.163, 6.433, 23.47], [1.306, 10.0, 19.848], [6.406, 3.583, 21.465], [1.034, 7.469, 16.246], [9.749, 9.429, 11.953], [4.701, 7.424, 19.692], [7.233, 9.092, 12.011], [4.266, 1.042, 9.949], [1.128, 2.22, 19.666], [8.114, 2.14, 19.481], [3.019, 1.415, 13.541], [5.759, 6.428, 13.543], [4.504, 2.903, 16.004], [4.67, 2.636, 14.057], [1.156, 0.727, 18.221], [5.898, 7.668, 11.913], [10.162, 3.807, 15.852], [2.756, 8.441, 16.234], [6.865, 3.474, 15.891], [6.214, 8.759, 16.346]]}, "run_times": ["melt and quench of 2 cells with the learned potential PET-MAD, 64 runs (160 atoms): 2,253 to 5,041 s each on 4 vCPUs (AMD EPYC, Intel Xeon).", "r²SCAN relaxation, 128 runs (160 atoms): 98 to 742 s each on 16 vCPUs (AMD EPYC, Intel Xeon).", "HSE06 single point, 4 runs (160 atoms): 437 to 565 s each on 16 vCPUs (AMD EPYC)."]}